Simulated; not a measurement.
{"case": "Sn in place of Ge at the interface of GeO₂ on Ge(001)", "method": "The results below are calculated by density functional theory, and not measured. Each follows the name of its functional. The learned potential PET-MAD relaxed 275 starting structures. From its lowest, r²SCAN in our DFT code (PAW, 500 eV, Gaussian smearing of 0.1 eV) relaxed 26 to 0.02 eV/Å on a shifted 3×3 k-mesh, and gave the listed sites' values on 5×5. The slab has a dipole correction. Its two ends are held, at the distance that PET-MAD's relaxation or else the clean cell gave, unless r²SCAN's stress across it was over 0.3 GPa and so reset that. HSE06, also in our DFT code, ran on the whole cell at r²SCAN's structures. Its value is its difference from r²SCAN on 2×2, added to r²SCAN's. Taking that on 2×2 with another shift instead moves the energies and shifts that are given by up to 0.01 eV. For the lower density, only each region's lowest site, and any undistorted rival of a distorted one, were relaxed again by r²SCAN in a wider cell, with spin where they had it and values on 3×3. The meshes leave a change of under about 0.03 eV between the densities unresolved. A site has spin only where a moment is given. Nothing has spin–orbit coupling.", "check_against_measurements": "This method failed its check against measurements: at Si/SiO₂, r²SCAN missed six segregation energies from silicon's interior by 0.46 eV (root mean square), binding all five donors and acceptors 0.4 to 0.5 eV too weakly, and HSE06 did no better. Four energies that involve the oxide's interior put the dopant 2.5 to 4.6 eV too high there, and five potential steps missed measured changes in the band offset, mostly at unknown densities of dopant, by 1.06 eV, against 0.64 eV for guessing no change. No measurement tested the offsets themselves, which site is lowest, or any interface but SiO₂ on Si and on SiC.", "numerical_checks": "In 13 cases at insulators, r²SCAN single points in VASP came within 0.06 eV of our DFT code's for one segregation energy each and any shift, and a finer k-mesh moved those by up to 0.03 eV. A longer search found one lower site for that energy, of N by 0.18 eV, and a form of Se in Si that only a dense sheet can take.", "limits": "This is one ordered interface at 0 K, with one dopant atom in each cell. It has no steps, dislocations, vacancies, clusters or second phases, which can dominate a real sample, and nothing tests whether so much of the dopant would dissolve.", "interface": "Calculated figures here are r²SCAN's, unless another method is named. The slab has 30 Å of Ge(001), at r²SCAN's lattice constant (a = 5.676 Å), under 17 Å of GeO₂. The oxide is one small network of GeO₄ tetrahedra, of about 3.6 g/cm³ on average, which stands in for the glass but repeats with the cell. The middle of its widest cage is about 2.9 Å from the nearest atom. No bond dangles, and hydrogen closes both outer faces. The cell has four Ge atoms that bond both to O and to the semiconductor, with which they are counted. They lie in one plane, and each has two O neighbours. Two O atoms each bridge two of them. It is from 96 networks that were annealed by switching bonds under a model of springs. Of the denser ones, the learned potential PET-MAD picked and annealed four of low energy, and r²SCAN's energies chose among those. A real interface has many local structures, and this is only one. It was relaxed in r²SCAN with its top free, and its outer atoms at both ends are held from then on. Two dozen coolings of 3 ps with PET-MAD, which began at 700 to 1900 K, all returned to it.", "definitions": "The segregation energy is that of the cell with Sn on the lowest site found at the interface, less that with it on the lowest found in one side's interior, both in place of Ge. It is negative where the dopant prefers the interface, which reaches from about 3.6 Å under the boundary to 3.5 Å over it. The boundary is the height at which Ge, below, meets GeO₂. The energies in sites count from that lowest site at the interface. Every cell is neutral and has one dopant, so in an interior too the dopants form a sheet. Its carriers can pass to the other side, 1 to 2 nm away, so that reference isn't a bulk crystal's at a set Fermi level. The shift, or potential step, is the rise that the dopant gives to the bands of GeO₂ against those of Ge, from the electrostatic potential at each side's deep atoms. Sn was also tried in place of O or as an interstitial, with DFT only where the potential put that near the lowest. Sites that replace different atoms are compared at the chemical potentials that the crystals Ge and GeO₂ set, which is the oxygen-poor limit, with silica or germania in the quartz form.", "dopant_density_in_1e14_per_cm2": 1.55, "segregation_energy_eV": {"from the interior of Ge": {"r2SCAN": -0.08, "HSE06": -0.07}, "from the interior of GeO₂": {"r2SCAN": null, "HSE06": null}}, "potential_step_eV": {"r2SCAN": 0.01, "HSE06": 0.01}, "lowest_site_at_the_interface": {"relaxed_in": "r2SCAN", "place": "the third atomic layer of Ge", "sort": "in place of Ge", "height_over_the_boundary_A": -3.3, "neighbours": "4 Ge at 2.58 to 2.62 Å", "replaces_atom": 10}, "partition_energy_eV": {"inside GeO₂ less inside Ge": {"r2SCAN": null, "HSE06": null}}, "at_a_lower_density_in_r2SCAN": {"dopant_density_in_1e14_per_cm2": 0.78, "segregation_energy_eV": {"from the interior of Ge": -0.07, "from the interior of GeO₂": null}, "potential_step_eV": 0.01, "neighbours_at_the_interface": "4 Ge at 2.58 to 2.62 Å"}, "sites": [{"relaxed_in": "r2SCAN", "place": "the interior of Ge", "sort": "in place of Ge", "height_over_the_boundary_A": -13.3, "neighbours": "4 Ge at 2.58 to 2.59 Å", "replaces_atom": 37, "counts_as_the_interface": false, "energy_eV": {"r2SCAN": 0.08, "HSE06": 0.07}}, {"relaxed_in": "r2SCAN", "place": "the sixth atomic layer of Ge", "sort": "in place of Ge", "height_over_the_boundary_A": -7.6, "neighbours": "4 Ge at 2.59 Å", "replaces_atom": 21, "counts_as_the_interface": false, "energy_eV": {"r2SCAN": 0.06}}, {"relaxed_in": "r2SCAN", "place": "the third atomic layer of Ge", "sort": "in place of Ge", "height_over_the_boundary_A": -3.3, "neighbours": "4 Ge at 2.58 to 2.62 Å", "replaces_atom": 10, "counts_as_the_interface": true, "energy_eV": {"r2SCAN": 0.0, "HSE06": 0.0}, "potential_step_eV": {"r2SCAN": 0.01, "HSE06": 0.01}}, {"relaxed_in": "r2SCAN", "place": "the second atomic layer of Ge", "sort": "in place of Ge", "height_over_the_boundary_A": -1.8, "neighbours": "4 Ge at 2.58 to 2.61 Å", "replaces_atom": 8, "counts_as_the_interface": true, "energy_eV": {"r2SCAN": 0.11, "HSE06": 0.12}, "potential_step_eV": {"r2SCAN": -0.04, "HSE06": -0.04}}, {"relaxed_in": "r2SCAN", "place": "the second atomic layer of Ge", "sort": "in place of Ge", "height_over_the_boundary_A": -1.8, "neighbours": "4 Ge at 2.57 to 2.63 Å", "replaces_atom": 5, "counts_as_the_interface": true, "energy_eV": {"r2SCAN": 0.15}, "potential_step_eV": {"r2SCAN": -0.01}}, {"relaxed_in": "r2SCAN", "place": "the first atomic layer of Ge", "sort": "in place of Ge", "height_over_the_boundary_A": -0.4, "neighbours": "2 O at 1.94 to 1.97 Å and 2 Ge at 2.61 to 2.62 Å", "replaces_atom": 4, "counts_as_the_interface": true, "energy_eV": {"r2SCAN": 0.12}, "potential_step_eV": {"r2SCAN": 0.14}}, {"relaxed_in": "r2SCAN", "place": "the interior of GeO₂", "sort": "in place of Ge", "height_over_the_boundary_A": 6.9, "neighbours": "4 O at 1.93 to 1.94 Å", "replaces_atom": 107, "counts_as_the_interface": false, "energy_eV": {"r2SCAN": 0.66}}, {"relaxed_in": "r2SCAN", "place": "the interior of GeO₂", "sort": "in place of Ge", "height_over_the_boundary_A": 6.9, "neighbours": "4 O at 1.93 to 1.94 Å", "replaces_atom": 99, "counts_as_the_interface": false, "energy_eV": {"r2SCAN": 0.63, "HSE06": 0.76}, "raises_the_upper_ends_levels_against_the_lowers_by_eV": {"r2SCAN": -0.17}}], "change_in_an_electrons_potential_energy": {"about": "In r²SCAN, with the dopant on that lowest site: the median over the other atoms in slices of 4 Å, against the deep atoms of Ge.", "height_over_the_boundary_A": [-30, -26, -22, -18, -14, -10, -6, -2, 2, 6, 10, 14, 16], "eV": [0.0, 0.0, 0.0, 0.0, 0.0, 0.0, -0.01, -0.02, 0.0, 0.01, 0.01, 0.01, 0.01]}, "why_null": ["For r²SCAN's segregation energy from GeO₂, HSE06's segregation energy from GeO₂, r²SCAN's partition energy, HSE06's partition energy and the lower density's energy from GeO₂: such values for the interior of SiO₂ missed measurements by 2.5 eV or more, so the calculated energies in the oxide are given only in sites."], "structures": {"about": "Cartesian positions in Å, both relaxed in r²SCAN. The doped one has the lowest site at the interface, and began from PET-MAD's relaxed structure. Atoms count from 1.", "cell": [[8.0271, 0.0, 0.0], [0.0, 8.0271, 0.0], [0.0, 0.0, 61.9253]], "boundary_z": 37.73, "held_atoms": [81, 82, 83, 84, 85, 86, 87, 88, 89, 90, 91, 92, 93, 94, 95, 96, 104, 108, 113, 118, 119, 120, 121, 123, 129, 133, 139, 144], "clean": ["Ge 3.876 1.667 37.142", "Ge 4.126 6.406 37.097", "Ge 8.001 2.285 37.131", "Ge 0.034 5.613 37.296", "Ge 5.948 2.057 35.851", "Ge 6.129 6.059 35.801", "Ge 1.938 1.941 35.719", "Ge 2.028 5.996 35.889", "Ge 5.991 4.042 34.399", "Ge 6.077 0.048 34.403", "Ge 1.945 7.948 34.366", "Ge 2.034 4.014 34.407", "Ge 4.010 4.025 32.954", "Ge 4.020 8.002 33.017", "Ge 8.015 0.002 32.912", "Ge 0.000 4.018 33.002", "Ge 4.016 1.987 31.580", "Ge 4.012 6.030 31.547", "Ge 0.015 2.031 31.545", "Ge 8.003 6.001 31.542", "Ge 6.019 2.004 30.143", "Ge 6.008 6.009 30.115", "Ge 2.022 2.011 30.133", "Ge 1.997 6.024 30.135", "Ge 6.009 4.001 28.705", "Ge 6.021 8.028 28.713", "Ge 2.003 0.003 28.713", "Ge 2.014 4.017 28.712", "Ge 4.010 4.012 27.280", "Ge 4.012 0.000 27.293", "Ge -0.001 0.002 27.289", "Ge 0.000 4.008 27.296", "Ge 4.009 2.003 25.865", "Ge 4.014 6.023 25.867", "Ge -0.001 2.007 25.868", "Ge -0.001 6.017 25.874", "Ge 6.018 2.006 24.447", "Ge 6.022 6.020 24.448", "Ge 2.004 2.004 24.444", "Ge 2.005 6.019 24.449", "Ge 6.019 4.013 23.027", "Ge 6.021 8.027 23.026", "Ge 2.004 8.024 23.025", "Ge 2.006 4.013 23.026", "Ge 4.013 4.013 21.605", "Ge 4.013 8.025 21.606", "Ge -0.001 8.026 21.603", "Ge -0.001 4.013 21.605", "Ge 4.013 2.006 20.185", "Ge 4.013 6.020 20.183", "Ge -0.001 2.007 20.183", "Ge 8.026 6.019 20.183", "Ge 6.019 2.006 18.763", "Ge 6.019 6.019 18.762", "Ge 2.006 2.006 18.763", "Ge 2.006 6.020 18.762", "Ge 6.019 4.013 17.341", "Ge 6.020 8.027 17.341", "Ge 2.006 8.027 17.341", "Ge 2.006 4.013 17.341", "Ge 4.013 4.013 15.920", "Ge 4.013 8.027 15.920", "Ge -0.001 8.027 15.920", "Ge -0.001 4.013 15.921", "Ge 4.013 2.006 14.499", "Ge 4.013 6.020 14.500", "Ge 0.000 2.006 14.500", "Ge 0.000 6.020 14.500", "Ge 6.020 2.007 13.079", "Ge 6.020 6.020 13.079", "Ge 2.006 2.006 13.079", "Ge 2.006 6.020 13.079", "Ge 6.020 4.013 11.660", "Ge 6.020 8.027 11.660", "Ge 2.006 8.027 11.660", "Ge 2.006 4.013 11.660", "Ge 4.013 4.014 10.243", "Ge 4.013 8.027 10.243", "Ge 0.000 8.027 10.243", "Ge 0.000 4.014 10.243", "Ge 4.014 2.007 8.832", "Ge 4.014 6.020 8.832", "Ge 0.000 2.007 8.832", "Ge 0.000 6.020 8.832", "Ge 6.020 2.007 7.413", "Ge 6.020 6.020 7.413", "Ge 2.007 2.007 7.413", "Ge 2.007 6.020 7.413", "H 6.020 0.818 6.450", "H 6.020 3.196 6.450", "H 6.020 7.209 6.450", "H 6.020 4.831 6.450", "H 2.007 3.196 6.450", "H 2.007 0.818 6.450", "H 2.007 4.831 6.450", "H 2.007 7.209 6.450", "Ge 7.609 3.273 45.441", "Ge 7.651 6.849 49.259", "Ge 2.911 5.991 44.554", "Ge 0.466 4.006 48.285", "Ge 5.401 6.855 42.627", "Ge 3.297 4.952 49.838", "Ge 0.066 1.557 40.269", "Ge 3.054 3.064 53.913", "Ge 3.123 2.683 40.228", "Ge 0.782 6.549 40.362", "Ge 4.555 3.176 44.752", "Ge 0.367 4.806 53.987", "Ge 4.250 2.291 51.121", "Ge 4.688 7.816 49.187", "Ge 3.561 0.571 46.463", "Ge 5.453 1.869 42.007", "Ge 6.067 2.461 53.647", "Ge 3.937 5.746 40.140", "Ge 0.491 1.130 47.338", "Ge 0.096 5.277 43.200", "Ge 1.565 6.677 51.797", "H 2.090 7.804 52.651", "H 7.842 5.519 55.205", "H 6.179 1.213 54.505", "H 2.640 1.928 54.836", "O 0.214 0.012 41.078", "O 2.084 4.485 54.239", "O 0.081 3.915 37.808", "O 5.901 0.467 42.928", "O 3.892 6.291 48.899", "O 3.800 0.832 50.270", "O 2.076 4.175 48.887", "O 4.747 3.518 54.183", "O 7.968 1.583 45.735", "O 0.983 7.268 50.255", "O 1.238 6.215 44.125", "O 2.914 2.523 52.240", "O 0.085 3.632 43.806", "O 3.264 4.327 44.952", "O 0.445 5.264 41.492", "O 4.891 0.520 47.606", "O 5.910 3.576 45.775", "O 7.617 3.261 53.725", "O 7.942 7.558 47.687", "O 6.222 7.536 49.966", "O 5.136 3.178 43.106", "O 3.247 6.970 45.942", "O 0.230 5.807 52.554", "O 3.607 4.218 40.905", "O 7.422 5.123 49.091", "O 5.304 6.522 40.910", "O 7.964 2.341 48.502", "O 3.911 1.587 45.096", "O 7.930 6.376 38.868", "O 4.044 0.023 37.779", "O 3.775 6.534 43.144", "O 2.827 5.510 51.426", "O 2.232 1.192 47.402", "O 4.482 3.691 50.098", "O 4.445 5.407 38.508", "O 6.523 5.891 43.533", "O 0.478 4.294 46.552", "O 6.700 2.394 40.900", "O 3.469 2.679 38.524", "O 1.435 2.569 40.591", "O 7.966 1.238 38.552", "O 2.489 6.723 40.036", "O 4.019 1.459 41.088", "O 5.752 2.023 51.978"], "doped": ["Ge 3.841 1.688 37.100", "Ge 4.120 6.404 37.030", "Ge 8.046 2.327 37.097", "Ge 0.083 5.611 37.243", "Ge 5.936 2.198 35.894", "Ge 6.148 5.984 35.796", "Ge 1.935 1.940 35.612", "Ge 2.034 6.029 35.773", "Ge 5.988 4.059 34.311", "Sn 6.101 0.099 34.343", "Ge 1.951 7.965 34.229", "Ge 2.034 4.027 34.310", "Ge 4.008 4.039 32.848", "Ge 3.963 8.021 32.839", "Ge 8.096 0.018 32.711", "Ge 0.002 4.027 32.896", "Ge 4.005 2.018 31.431", "Ge 4.002 6.029 31.405", "Ge 0.035 2.066 31.389", "Ge 8.018 5.992 31.394", "Ge 6.021 2.022 30.005", "Ge 6.009 6.018 29.980", "Ge 2.028 2.051 29.963", "Ge 2.002 6.015 29.973", "Ge 6.011 4.015 28.557", "Ge 6.023 8.040 28.575", "Ge 2.005 0.015 28.572", "Ge 2.020 4.034 28.526", "Ge 4.023 4.025 27.112", "Ge 4.015 0.012 27.146", "Ge 0.000 0.014 27.143", "Ge -0.005 4.022 27.133", "Ge 4.014 2.010 25.707", "Ge 4.020 6.040 25.707", "Ge -0.002 2.015 25.711", "Ge -0.002 6.033 25.716", "Ge 6.020 2.012 24.284", "Ge 6.024 6.036 24.283", "Ge 2.005 2.013 24.288", "Ge 2.007 6.032 24.292", "Ge 6.021 4.023 22.866", "Ge 6.023 8.037 22.857", "Ge 2.005 8.035 22.863", "Ge 2.007 4.023 22.868", "Ge 4.013 4.022 21.442", "Ge 4.013 8.035 21.439", "Ge 0.002 8.035 21.435", "Ge 0.001 4.022 21.442", "Ge 4.013 2.015 20.018", "Ge 4.013 6.027 20.017", "Ge 0.002 2.016 20.016", "Ge 8.028 6.026 20.016", "Ge 6.020 2.014 18.594", "Ge 6.020 6.026 18.593", "Ge 2.008 2.014 18.592", "Ge 2.007 6.026 18.593", "Ge 6.020 4.019 17.170", "Ge 6.021 8.033 17.171", "Ge 2.007 8.033 17.170", "Ge 2.008 4.019 17.168", "Ge 4.014 4.018 15.746", "Ge 4.014 8.031 15.747", "Ge 0.000 8.032 15.747", "Ge 0.000 4.018 15.746", "Ge 4.014 2.010 14.324", "Ge 4.014 6.025 14.324", "Ge 0.000 2.010 14.324", "Ge 0.000 6.024 14.324", "Ge 6.021 2.009 12.901", "Ge 6.021 6.023 12.901", "Ge 2.007 2.009 12.901", "Ge 2.007 6.023 12.901", "Ge 6.021 4.016 11.480", "Ge 6.021 8.029 11.479", "Ge 2.007 8.029 11.479", "Ge 2.007 4.016 11.480", "Ge 4.014 4.014 10.061", "Ge 4.014 8.027 10.060", "Ge 0.000 8.027 10.060", "Ge 0.000 4.014 10.061", "Ge 4.014 2.007 8.647", "Ge 4.014 6.020 8.647", "Ge 0.000 2.007 8.647", "Ge 0.000 6.020 8.647", "Ge 6.020 2.007 7.228", "Ge 6.020 6.020 7.228", "Ge 2.007 2.007 7.228", "Ge 2.007 6.020 7.228", "H 6.020 0.818 6.265", "H 6.020 3.196 6.265", "H 6.020 7.209 6.265", "H 6.020 4.831 6.265", "H 2.007 3.196 6.265", "H 2.007 0.818 6.265", "H 2.007 4.831 6.265", "H 2.007 7.209 6.265", "Ge 7.601 3.298 45.403", "Ge 7.653 6.875 49.238", "Ge 2.901 6.009 44.504", "Ge 0.468 4.033 48.249", "Ge 5.388 6.869 42.564", "Ge 3.292 4.965 49.819", "Ge 0.037 1.571 40.232", "Ge 3.054 3.064 53.913", "Ge 3.060 2.693 40.202", "Ge 0.757 6.569 40.314", "Ge 4.547 3.196 44.705", "Ge 0.367 4.806 53.987", "Ge 4.248 2.303 51.115", "Ge 4.682 7.835 49.160", "Ge 3.556 0.588 46.423", "Ge 5.420 1.887 41.949", "Ge 6.067 2.461 53.647", "Ge 3.894 5.762 40.096", "Ge 0.490 1.158 47.306", "Ge 0.085 5.292 43.147", "Ge 1.557 6.683 51.791", "H 2.090 7.804 52.651", "H 7.842 5.519 55.205", "H 6.179 1.213 54.505", "H 2.640 1.928 54.836", "O 0.148 0.015 41.027", "O 2.084 4.485 54.239", "O 0.268 3.935 37.792", "O 5.878 0.484 42.864", "O 3.888 6.307 48.885", "O 3.799 0.853 50.246", "O 2.080 4.197 48.849", "O 4.747 3.518 54.183", "O 7.956 1.608 45.705", "O 0.972 7.288 50.255", "O 1.230 6.231 44.068", "O 2.914 2.523 52.240", "O 0.074 3.651 43.766", "O 3.254 4.345 44.906", "O 0.422 5.275 41.435", "O 4.881 0.527 47.573", "O 5.902 3.605 45.726", "O 7.617 3.261 53.725", "O 7.953 7.584 47.667", "O 6.218 7.562 49.935", "O 5.121 3.195 43.055", "O 3.232 6.992 45.893", "O 0.230 5.807 52.554", "O 3.563 4.232 40.856", "O 7.427 5.150 49.061", "O 5.281 6.521 40.848", "O 7.965 2.369 48.470", "O 3.915 1.605 45.058", "O 7.940 6.401 38.798", "O 4.074 0.033 37.693", "O 3.766 6.547 43.093", "O 2.814 5.514 51.407", "O 2.232 1.220 47.359", "O 4.475 3.704 50.091", "O 4.353 5.399 38.455", "O 6.513 5.912 43.474", "O 0.470 4.320 46.516", "O 6.649 2.404 40.816", "O 3.308 2.641 38.481", "O 1.392 2.566 40.644", "O 8.014 1.265 38.507", "O 2.467 6.773 40.028", "O 3.984 1.474 41.038", "O 5.748 2.031 51.975"]}, "run_times": ["r²SCAN relaxation in our DFT code, 32 runs (165 to 166 atoms): 364 to 2,355 s each on 16 vCPUs (AMD EPYC, Intel Xeon).", "search of the dopant's sites with the learned potential PET-MAD (165 atoms): 492 s on 16 vCPUs (Intel Xeon).", "r²SCAN single point in our DFT code, 21 runs (2 to 165 atoms): 6 to 803 s each on 16 vCPUs (AMD EPYC).", "HSE06 single point in our DFT code, 10 runs (165 atoms): 127 to 189 s each on 32 vCPUs (AMD EPYC).", "r²SCAN relaxation in our DFT code, 4 runs (330 atoms): 408 to 1,174 s each on 32 vCPUs (AMD EPYC).", "r²SCAN single point in our DFT code, 4 runs (330 atoms): 326 to 1,029 s each on 32 vCPUs (AMD EPYC).", "r²SCAN band edges of a bulk crystal in our DFT code, 2 runs (2 atoms): 4 to 6 s each on 16 vCPUs (AMD EPYC).", "HSE06 band edges of a bulk crystal in our DFT code (2 atoms): 6 s on 16 vCPUs (AMD EPYC)."]}